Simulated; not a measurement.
{"formula": "Zr6TiZn5", "space_group": "Cmmm", "property": "altermagnetism and spin splitting", "method": {"name": "r²SCAN", "program": "dft", "known_error": "Its classing of a given order agreed with a second analysis for all 137 antiferromagnets in our tests, so it is as sure as the calculated order and structure."}, "notes": ["These values belong to the calculated collinear order, which may well not be the real one, and another order would have others.", "The remaining notes are on the crystal's structure and ground state.", "r²SCAN can give a metal moments that are too large, or that the real one lacks, and can choose the wrong order."], "values": {"is_altermagnet": false, "largest_spin_moment_within_a_sphere_μB": 1.54}, "structure": {"cell": {"a": 4.732, "b": 14.204, "c": 6.719}, "sites": [["Zr", "4k", 0, 0, 0.2574], ["Zr", "8n", 0, 0.3304, 0.2497], ["Ti", "2b", 0.5, 0, 0], ["Zn", "2c", 0.5, 0, 0.5], ["Zn", "4i", 0, 0.1585, 0], ["Zn", "4j", 0, 0.1665, 0.5]], "relaxed_in": "r²SCAN", "starting_structure": "a calculated one from the Alexandria database"}, "ground_state": {"method": "r²SCAN", "program": "dft", "energy_above_hull_meV_per_atom": 21, "magnetic_order": "antiferromagnetic"}, "notes_on_the_results": {"notes": ["In the calculated order, spins are parallel out to 4.73 Å, and opposed in all of the Ti–Ti pairs at 6.72 Å and in all at 7.49 Å. The real crystal's pattern can be another.", "It isn't an altermagnet, since a translation takes one spin's atoms to the other's, which makes the two spins' bands the same at every k-point. None of the orders that were searched is one."]}}